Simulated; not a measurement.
{"formula": "IrAu2Zn8", "space_group": "Immm", "property": "plasma frequency and Fermi velocity", "method": {"name": "r²SCAN", "program": "The DFT code and BoltzTraP2 26.3.1", "known_error": "In our tests on 28 metals, its plasma frequencies missed the measured ones by 13% in the median and were mostly too high, most of all in the magnets Fe and FeSn, at 1.7 and 2.6 times the measured."}, "notes": ["BoltzTraP2 interpolated the bands from 1513 irreducible k-points. The sums over the Fermi surface are at 300 K, without spin–orbit coupling. The plasma frequency is Drude's, unscreened. All electrons are taken to have one mean free path λ, which isn't calculated. Correlations that make electrons heavier are left out."], "structure": {"cell": {"a": 4.012, "b": 7.328, "c": 11.335}, "sites": [["Ir", "2a", 0, 0, 0], ["Au", "4i", 0, 0, 0.3188], ["Zn", "4h", 0, 0.2375, 0.5], ["Zn", "4j", 0.5, 0, 0.1564], ["Zn", "8l", 0, 0.2672, 0.1515]], "relaxed_in": "r²SCAN", "starting_structure": "a calculated one from the Alexandria database"}, "values": {"plasma_frequency_eV": 5.49, "rms_fermi_velocity_1e5_m_per_s": 8.23, "resistivity_times_mean_free_path_1e-16_ohm_m2": 14.3, "lowest_plasma_frequency_eV": 4.07, "highest_plasma_frequency_eV": 6.31, "resistivity_times_mean_free_path_along_best_axis_1e-16_ohm_m2": 11.3, "resistivity_times_mean_free_path_along_worst_axis_1e-16_ohm_m2": 24.6}, "ground_state": {"method": "r²SCAN", "program": "dft", "energy_above_hull_meV_per_atom": 5, "magnetic_order": "none"}, "notes_on_the_results": {"notes": ["The plasma frequency is 6.31 eV along a, 5.83 along b and 4.07 along c, with a root mean square of 5.49. On their own k-mesh, these sums have 0.26 states per eV and atom at the Fermi level.", "The resistivity times λ is 11.3 × 10⁻¹⁶ Ω m² along a, 12.4 along b and 24.6 along c, with a harmonic mean of 14.3."]}, "run_times": {"this_property": ["r²SCAN single point with band energies, 7 runs (11 atoms, 300 k-points): from 9 s (bands at 93 k-points) to 37 s (bands at 1,513 k-points) on 16 vCPUs (AMD EPYC), summing to 2.5 min.", "BoltzTraP2, band interpolation and Boltzmann transport, 4 runs (11 atoms, 5 bands): from 9 s (221 irreducible k-points) to 17 s (1,513 irreducible k-points) on 4 vCPUs (Intel Xeon), summing to 49 s.", "Together these used 43 vCPU-minutes."]}}